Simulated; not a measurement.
{"formula": "MgGaAl6", "space_group": "Amm2", "property": "electric field gradients and quadrupole couplings", "method": {"name": "r²SCAN", "program": "dft", "known_error": "In our tests on 74 crystals, 83 quadrupole couplings of various elements lay typically 10% from the measured ones, and within 25% four times in five, though small ones can be far off."}, "notes": ["The gradients are for atoms at rest. Vzz is the tensor's principal value of largest size. A coupling is the size of eQVzz/h, for the isotope's tabulated quadrupole moment Q (Stone, IAEA, INDC(NDS)-0833, 2021). A site's number counts its element's sites in the structure's order."], "caution": "Some of these results are doubtful; see the notes after them.", "structure": {"cell": {"a": 4.062, "b": 8.113, "c": 8.086}, "sites": [["Mg", "2a", 0, 0, 0], ["Ga", "2b", 0.5, 0, 0.2477], ["Al", "2a", 0, 0, 0.4957], ["Al", "2b", 0.5, 0, 0.7427], ["Al", "4d", 0, 0.2458, 0.7469], ["Al", "4e", 0.5, 0.2437, 0.4951]], "relaxed_in": "r²SCAN", "starting_structure": "a calculated one from the Alexandria database"}, "values": {"sites": {"Mg": {"Vzz_1e21_V_per_m2": 0.27, "asymmetry": 0.62, "isotope": "25Mg", "quadrupole_coupling_size_MHz": 1.31, "highest_NQR_line_MHz": 0.369}, "Ga": {"Vzz_1e21_V_per_m2": 0.64, "asymmetry": 0.52, "isotope": "69Ga", "quadrupole_coupling_size_MHz": 2.63, "highest_NQR_line_MHz": 1.38}, "Al1": {"Vzz_1e21_V_per_m2": 0.29, "asymmetry": 0.38, "Vzz_axis": "along c", "isotope": "27Al", "quadrupole_coupling_size_MHz": 1.02, "highest_NQR_line_MHz": 0.297}, "Al2": {"Vzz_1e21_V_per_m2": -0.06, "asymmetry": 0.34, "Vzz_axis": "along c", "isotope": "27Al", "quadrupole_coupling_size_MHz": 0.227, "highest_NQR_line_MHz": 0.067}, "Al3": {"Vzz_1e21_V_per_m2": -0.6, "asymmetry": 0.16, "Vzz_axis": "at 70° to its shortest bond (to Al)", "isotope": "27Al", "quadrupole_coupling_size_MHz": 2.12, "highest_NQR_line_MHz": 0.631}, "Al4": {"Vzz_1e21_V_per_m2": 0.73, "asymmetry": 0.1, "Vzz_axis": "towards a neighbouring Ga", "isotope": "27Al", "quadrupole_coupling_size_MHz": 2.58, "highest_NQR_line_MHz": 0.774}}}, "ground_state": {"method": "r²SCAN", "program": "dft", "energy_above_hull_meV_per_atom": 66, "magnetic_order": "none"}, "notes_on_the_results": {"notes": ["At Al1, a coarser mesh of k-points changes the gradient by 10%.", "At Al2, a coarser mesh of k-points changes the gradient by 53%.", "At Al3, a coarser mesh of k-points changes the gradient by 5%.", "By Löwdin's projections, Al1's p orbital along the axis of Vzz holds 0.64 electrons, and the two across it 0.65 each on average; Al3's p orbital along the axis of Vzz holds 0.82 electrons, and the two across it 0.67 each on average; Al4's p orbital along the axis of Vzz holds 0.68 electrons, and the two across it 0.74 each on average. These counts move charge from anions to cations, so they compare only between sites with like neighbours, and to about 0.03 electron. In our tests an imbalance of under 0.2 electron followed the gradient poorly.", "At Mg and Ga, a coarser mesh of k-points may change the gradient by up to a quarter, or by 0.04 × 10²¹ V/m² where it is small."]}, "run_times": {"this_property": ["r²SCAN single point with electric field gradients, 2 runs (8 atoms): 10 s (1,440 k-points) and 15 s (2,744 k-points) on 16 vCPUs (AMD EPYC).", "r²SCAN single point (8 atoms, 700 k-points): 19 s on 4 vCPUs (AMD EPYC).", "Together these used 7.9 vCPU-minutes."]}}